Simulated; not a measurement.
{"formula": "YCu2", "space_group": "Imma", "property": "vacancy", "of": {"defect": "Y vacancy", "charge": 0}, "method": {"name": "r²SCAN supercell, relaxed in a fixed cell", "program": "dft", "known_error": "In 25 pure metals the vacancy's energy was 0.3 eV from the measured one on average and up to 1.1 eV off; no alloy or metallic compound was checked, and of magnetic compounds only two oxides, whose O vacancies were 0.3 and 0.9 eV too high."}, "notes": ["It is in a supercell of 48 atoms that repeats every 10.0 Å.", "In the compound the chemical potential of Y is at most its element's, and wherever it is lower, the vacancy costs less by as much."], "caution": "The crystal's structure or ground state is in some doubt; see the notes after the results.", "values": {"formation_energy_with_its_atom_put_in_its_element_eV": 3.0, "the_same_with_no_atom_moved_eV": 3.17, "element_as": "hcp Y (space group P6_3/mmc, ferromagnetic in r²SCAN, unlike the real metal; the moments lower that metal by about 40 meV per Y atom)", "change_of_net_moment_muB": 0.0}, "structure": {"cell": {"a": 4.257, "b": 6.857, "c": 7.256}, "sites": [["Y", "4e", 0, 0.25, 0.0429], ["Cu", "8h", 0, 0.0522, 0.665]], "relaxed_in": "r²SCAN", "starting_structure": "a measured one from the Crystallography Open Database"}, "ground_state": {"method": "r²SCAN", "program": "dft", "energy_above_hull_meV_per_atom": 0, "magnetic_order": "none"}, "notes_on_the_results": {"notes": ["Relaxing moves the nearest atoms: 12 Cu by between 0.08 Å inwards and 0.07 Å outwards; 2 Y by 0.13 Å inwards.", "A learned potential (PET-OMat) gave DFT its first guess, and found no other low minimum by pushing the atoms around this vacancy.", "The remaining notes are on the crystal's structure and ground state.", "Learned potentials relaxed some other structures of this formula and put them higher, and DFT didn't calculate them, so one may still be lower."]}, "run_times": {"this_property": ["The learned potential PET-OMat, relaxations of a supercell with a vacancy (47 atoms, 1 defect position): 36 s on 16 vCPUs (AMD EPYC).", "r²SCAN relaxation in a fixed cell, 2 runs (16 k-points, 4 steps): 52 s (47 atoms) and 66 s (48 atoms) on 4 vCPUs (AMD EPYC 9R45).", "r²SCAN single point, 6 runs: from 9 s (6 atoms, 128 k-points) to 14 min (47 atoms, 6×6×6 k-mesh) on 4 vCPUs, summing to 24 min.", "Together these used 1.9 vCPU-hours.", "Its runs, timed or not, include those on the perfect crystal, but not any shared ones behind its element's energy."]}}